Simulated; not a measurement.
{"material": "amorphous SiO₂/largely crystalline HfO₂ with an oxide layer of 75% Al and 25% Ba", "family": "dipole layers between amorphous silica and largely crystalline hafnia", "design": {"dopant": "Ba", "codopant": "Al", "share": 75}, "added_cations_1e14_per_cm2": {"Al": 5.44, "Ba": 1.81}, "method": "Learned potentials made this structure. NEP89 quenched the two films, and PET-MAD relaxed them, and then, with every mass set to 25 u, melted the middle of the stack at 5000 K, held it at 3200 K for 4.5 ps, cooled it to 1400 K in 9 ps and then to 100 K, and relaxed it. r²SCAN at 500 eV (PAW, Γ point, dipole correction) then relaxed it for up to 12 steps, towards 0.12 eV/Å. Atoms tagged 0 stayed where the potentials put them, and those tagged 2 moved as one body. The undoped stacks' and crystalline oxides' values were calculated beforehand in the DFT code, with the same PAW files. A threshold shift is the vacuum step of a blank, which is the same stack with a layer of HfO₂, less this stack's.", "check_against_measurements": "This method missed its check: for six elements, differences between mean shifts were 0.32 V off, where 0.25 was allowed and predicting no change gives 0.44. That supports a large change's direction, and not its size. The other quantities are unchecked. Measured with Al alone, in other stacks: +40 mV for each 10¹⁴/cm² (Suarez-Segovia et al., IEEE Electron Device Letters), and +0.12 V for 0.56 nm of its oxide (Zheng et al., IEEE Transactions on Electron Devices, 2022). No measured shift was compared for Ba.", "limits": "There is no silicon channel, gate metal or fixed charge, and the layer was put at the interface by hand. The potentials have no explicit long-range electrostatics. PET-MAD's energies favour large dipoles more than r²SCAN's do, so it probably exaggerates differences between layers. The slab's free faces can set its gap. The melt's height is fixed by an assumed volume for each oxide, which the added thickness mostly repeats.", "note": "This is one small glass. Its step scatters from glass to glass by 0.6 to 1.2 V, depending on the layer, so only the mean of many is a prediction. A state's shares are as the DFT code divides it among the atoms, and another division would give other shares.", "zero_of_the_shifts": "The blank only adds HfO₂ to HfO₂, which should shift nothing, yet its vacuum step lies 0.26 ± 0.05 V from that of the stack with no layer, for an unknown cause. So the zero of these shifts is unsure by about that much, and those from the blank were mostly more negative than the measured ones.", "threshold_shift_of_all_cells_V": {"mean": -0.43, "standard_error": 0.08, "cells": 127, "mean_from_the_stack_with_no_layer": -0.165}, "r2SCAN": {"vacuum_step_hafnia_less_silica_eV": -1.223, "slab_gap_eV": 4.163, "highest_filled_state_shares": {"O": 0.94, "Si": 0.04, "Hf": 0.0, "Al": 0.0, "Ba": 0.02}, "lowest_empty_state_shares": {"O": 0.41, "Si": 0.02, "Hf": 0.56, "Al": 0.01, "Ba": 0.0}, "threshold_shift_V": -0.347, "largest_force_left_eV_per_angstrom": 0.072, "dopants": {"Al": {"effective_coordination_number": 4.1, "oxygen_bond_angstrom": 1.79, "share_of_its_oxygens_on_Si": 0.15, "share_of_its_oxygens_on_Hf": 0.8}, "Ba": {"effective_coordination_number": 5.0, "oxygen_bond_angstrom": 2.678, "share_of_its_oxygens_on_Si": 0.5, "share_of_its_oxygens_on_Hf": 0.5}}, "Si_O_Si_bridges": 44, "oxygens_on_one_Si": 8, "O_O_bonds": 0}, "structure_from_the_learned_potentials": {"cell_angstrom": [10.5, 10.5, 29.0], "elements": "O Si Si O O Si Si O O Si O O O O O O Si Si O O O O O Si O O O O O Si O O Si Si Si O O O O O Si O Si O O Si O Si O O O O O O Si Si Si O Si O Si O O O O O Si Si Si O O O O O O O Hf O O Hf Hf O Hf O Hf O O Hf O O O Hf O O Hf O Hf O O Hf O O O O Hf O O O Hf Hf O O O Hf O Hf O Hf O O O Hf O Hf O Hf O O O Hf O O Hf O O Hf O Hf O O O Hf O O O O O Al O O O O O Ba O Al Al O Ba O Al Al Al", "tags": "0111011010010010000011001111000001011000110100110100011000110100110110001221211212112121121222211112112222122112222121112112211212111221221121221111111111111111111", "positions_angstrom": [[3.617, 1.126, 7.515], [10.487, 0.55, 12.017], [7.545, 0.555, 11.836], [7.816, 0.765, 10.254], [2.63, 7.328, 5.688], [7.085, 5.784, 11.79], [3.877, 1.34, 11.185], [6.095, 4.151, 5.926], [7.257, 6.851, 12.96], [1.507, 3.139, 6.311], [9.418, 0.23, 6.142], [1.971, 8.163, 10.187], [2.141, 4.634, 6.072], [0.182, 6.115, 6.134], [6.241, 3.034, 10.274], [10.441, 2.784, 5.979], [6.279, 2.517, 6.116], [1.749, 6.162, 6.464], [7.219, 9.412, 6.994], [8.988, 1.961, 8.065], [3.738, 0.132, 12.308], [8.953, 0.195, 12.557], [2.459, 2.173, 5.414], [8.832, 9.543, 7.095], [5.963, 6.208, 10.699], [4.606, 8.338, 11.21], [10.02, 7.519, 10.973], [1.415, 7.348, 12.801], [9.32, 8.074, 6.699], [2.61, 7.685, 8.784], [4.846, 8.746, 6.455], [6.202, 2.205, 7.715], [6.778, 5.261, 6.916], [8.245, 6.844, 18.864], [9.443, 6.507, 7.07], [10.308, 1.172, 10.486], [6.918, 1.894, 12.497], [1.699, 2.822, 7.906], [9.465, 6.393, 8.702], [7.808, 2.2, 5.664], [0.949, 8.095, 11.452], [8.424, 5.445, 10.985], [3.26, 8.761, 6.232], [0.496, 5.074, 10.603], [5.09, 1.649, 5.399], [9.194, 1.832, 6.44], [2.76, 1.777, 10.097], [5.005, 9.832, 11.568], [9.324, 9.931, 8.594], [6.439, 4.44, 12.511], [3.969, 6.852, 9.098], [2.619, 8.9, 7.71], [6.53, 4.688, 8.416], [0.715, 9.623, 11.948], [5.998, 3.05, 11.857], [3.077, 2.262, 8.542], [6.088, 8.315, 7.361], [6.265, 6.781, 6.871], [9.792, 6.03, 10.271], [0.712, 1.396, 13.183], [3.602, 1.123, 5.884], [5.018, 0.484, 10.365], [8.343, 5.433, 6.571], [1.749, 6.509, 8.072], [6.496, 9.861, 12.193], [8.081, 5.525, 15.335], [5.746, 3.326, 8.793], [9.146, 0.884, 9.322], [5.173, 7.394, 10.015], [5.972, 8.356, 8.994], [3.092, 10.142, 5.382], [4.138, 3.494, 8.642], [4.297, 6.432, 19.55], [0.257, 7.951, 21.595], [0.305, 9.702, 23.55], [6.641, 9.711, 20.04], [1.671, 9.7, 22.075], [7.122, 8.346, 15.216], [4.217, 1.825, 18.032], [6.92, 2.693, 22.093], [2.946, 8.905, 16.8], [5.509, 0.948, 21.605], [6.654, 4.089, 16.007], [9.351, 2.546, 19.145], [9.512, 4.444, 23.185], [8.948, 5.45, 18.298], [8.364, 9.698, 23.615], [5.353, 4.513, 19.505], [6.057, 4.625, 17.72], [8.031, 4.443, 21.807], [0.752, 4.35, 17.757], [6.92, 6.194, 22.093], [3.107, 9.698, 23.609], [8.366, 6.198, 23.615], [1.671, 2.699, 22.072], [1.081, 1.559, 17.599], [5.529, 0.821, 19.395], [3.464, 4.116, 19.257], [4.385, 2.685, 11.981], [6.923, 9.695, 22.089], [9.425, 0.013, 18.555], [1.282, 9.627, 19.945], [5.55, 2.694, 23.566], [5.504, 4.443, 21.607], [1.67, 6.2, 22.075], [2.786, 7.95, 21.791], [7.017, 6.292, 19.93], [8.034, 7.945, 21.802], [9.51, 7.946, 23.185], [10.312, 4.237, 19.492], [2.829, 2.247, 15.865], [5.506, 7.939, 21.606], [8.365, 2.693, 23.618], [9.512, 0.947, 23.184], [5.551, 6.192, 23.566], [0.386, 0.892, 19.432], [0.254, 4.449, 21.594], [2.497, 3.113, 17.806], [1.364, 2.772, 19.885], [2.01, 7.713, 18.171], [0.307, 2.699, 23.551], [0.913, 1.416, 15.456], [6.312, 2.691, 19.912], [4.253, 4.447, 23.187], [5.549, 9.696, 23.556], [9.893, 4.803, 16.167], [2.97, 7.478, 15.404], [2.788, 0.948, 21.789], [0.247, 6.421, 15.265], [4.253, 7.946, 23.187], [1.366, 6.122, 19.918], [6.743, 0.511, 17.627], [8.581, 1.407, 17.46], [2.784, 4.452, 21.791], [0.306, 6.198, 23.552], [6.187, 9.185, 16.695], [0.259, 0.953, 21.593], [4.254, 0.946, 23.186], [4.33, 9.695, 18.978], [8.404, 3.271, 16.603], [8.037, 0.946, 21.798], [5.464, 8.063, 19.419], [3.108, 2.699, 23.602], [3.108, 6.201, 23.606], [5.663, 2.483, 15.538], [1.579, 9.954, 15.771], [7.21, 7.874, 18.06], [2.767, 6.046, 18.676], [5.497, 5.741, 15.181], [3.128, 5.171, 17.085], [9.527, 7.687, 19.28], [4.809, 7.914, 17.272], [9.506, 0.74, 15.826], [1.539, 3.883, 12.455], [4.524, 10.242, 16.07], [1.74, 6.667, 14.36], [6.917, 6.682, 14.647], [0.284, 3.378, 15.178], [9.688, 8.844, 14.604], [2.756, 5.256, 14.232], [3.77, 5.81, 15.57], [4.414, 1.517, 16.246], [0.732, 7.904, 19.603]]}, "structure_after_r2SCAN": {"cell_angstrom": [10.5, 10.5, 29.0], "elements": "O Si Si O O Si Si O O Si O O O O O O Si Si O O O O O Si O O O O O Si O O Si Si Si O O O O O Si O Si O O Si O Si O O O O O O Si Si Si O Si O Si O O O O O Si Si Si O O O O O O O Hf O O Hf Hf O Hf O Hf O O Hf O O O Hf O O Hf O Hf O O Hf O O O O Hf O O O Hf Hf O O O Hf O Hf O Hf O O O Hf O Hf O Hf O O O Hf O O Hf O O Hf O Hf O O O Hf O O O O O Al O O O O O Ba O Al Al O Ba O Al Al Al", "tags": "0111011010010010000011001111000001011000110100110100011000110100110110001221211212112121121222211112112222122112222121112112211212111221221121221111111111111111111", "positions_angstrom": [[3.617, 1.126, 7.515], [10.524, 0.675, 11.894], [7.578, 0.596, 11.822], [7.813, 0.782, 10.234], [2.63, 7.328, 5.688], [7.1, 5.794, 11.67], [3.904, 1.325, 11.179], [6.095, 4.151, 5.926], [7.264, 7.029, 12.648], [1.507, 3.139, 6.311], [9.418, 0.23, 6.142], [1.958, 8.226, 10.135], [2.141, 4.634, 6.072], [0.182, 6.115, 6.134], [6.234, 3.056, 10.282], [10.441, 2.784, 5.979], [6.279, 2.517, 6.116], [1.749, 6.162, 6.464], [7.219, 9.412, 6.994], [8.988, 1.961, 8.065], [3.784, 0.118, 12.302], [9.02, 0.324, 12.51], [2.459, 2.173, 5.414], [8.832, 9.543, 7.095], [5.941, 6.117, 10.587], [4.664, 8.314, 11.226], [9.967, 7.595, 10.904], [1.396, 7.475, 12.672], [9.32, 8.074, 6.699], [2.61, 7.685, 8.784], [4.846, 8.746, 6.455], [6.202, 2.205, 7.715], [6.778, 5.261, 6.916], [8.316, 7.173, 18.457], [9.443, 6.507, 7.07], [10.314, 1.264, 10.378], [6.948, 1.928, 12.488], [1.699, 2.822, 7.906], [9.465, 6.393, 8.702], [7.808, 2.2, 5.664], [0.894, 8.197, 11.351], [8.457, 5.4, 10.926], [3.26, 8.761, 6.232], [0.565, 5.195, 10.574], [5.09, 1.649, 5.399], [9.194, 1.832, 6.44], [2.782, 1.765, 10.095], [5.048, 9.824, 11.549], [9.324, 9.931, 8.594], [6.482, 4.484, 12.504], [3.969, 6.852, 9.098], [2.619, 8.9, 7.71], [6.53, 4.688, 8.416], [0.713, 9.736, 11.822], [6.014, 3.076, 11.87], [3.077, 2.262, 8.542], [6.088, 8.315, 7.361], [6.265, 6.781, 6.871], [9.804, 6.074, 10.26], [0.826, 1.557, 12.971], [3.602, 1.123, 5.884], [5.033, 0.47, 10.339], [8.343, 5.433, 6.571], [1.749, 6.509, 8.072], [6.538, 9.894, 12.171], [8.21, 5.886, 15.0], [5.746, 3.326, 8.793], [9.132, 0.892, 9.295], [5.184, 7.378, 10.003], [5.972, 8.356, 8.994], [3.092, 10.142, 5.382], [4.138, 3.494, 8.642], [4.377, 6.754, 19.159], [0.286, 8.298, 21.188], [0.334, 10.05, 23.143], [6.647, 10.048, 19.623], [1.7, 10.048, 21.668], [7.266, 8.718, 14.849], [4.289, 2.148, 17.614], [6.949, 3.041, 21.687], [3.08, 9.289, 16.526], [5.538, 1.296, 21.198], [6.732, 4.412, 15.55], [9.406, 2.885, 18.755], [9.541, 4.792, 22.779], [9.0, 5.758, 17.929], [8.393, 10.045, 23.208], [5.432, 4.842, 19.088], [6.109, 4.861, 17.284], [8.06, 4.791, 21.4], [0.827, 4.657, 17.393], [6.949, 6.542, 21.686], [3.136, 10.046, 23.203], [8.395, 6.545, 23.208], [1.7, 3.047, 21.666], [1.179, 1.906, 17.256], [5.553, 1.169, 18.99], [3.556, 4.401, 18.91], [4.406, 2.677, 11.979], [6.952, 10.043, 21.682], [9.475, 0.348, 18.186], [1.338, 9.973, 19.542], [5.579, 3.041, 23.159], [5.534, 4.791, 21.2], [1.699, 6.548, 21.668], [2.815, 8.298, 21.384], [7.079, 6.639, 19.512], [8.064, 8.293, 21.395], [9.539, 8.294, 22.778], [10.369, 4.566, 19.118], [2.898, 2.597, 15.478], [5.535, 8.287, 21.2], [8.394, 3.041, 23.212], [9.541, 1.295, 22.777], [5.58, 6.54, 23.159], [0.436, 1.235, 19.043], [0.284, 4.796, 21.187], [2.588, 3.471, 17.43], [1.41, 3.122, 19.513], [2.103, 8.067, 17.839], [0.336, 3.047, 23.144], [0.989, 1.724, 15.145], [6.381, 3.012, 19.507], [4.282, 4.795, 22.781], [5.578, 10.044, 23.149], [9.969, 5.075, 15.833], [3.074, 7.835, 15.134], [2.818, 1.296, 21.382], [0.397, 6.712, 15.146], [4.282, 8.294, 22.781], [1.418, 6.456, 19.528], [6.797, 0.857, 17.246], [8.614, 1.76, 17.115], [2.813, 4.8, 21.384], [0.335, 6.545, 23.145], [6.288, 9.556, 16.286], [0.288, 1.301, 21.186], [4.284, 1.294, 22.779], [4.352, 10.019, 18.506], [8.454, 3.584, 16.186], [8.066, 1.294, 21.392], [5.532, 8.392, 18.987], [3.137, 3.046, 23.195], [3.137, 6.548, 23.2], [5.712, 2.823, 15.085], [1.674, 10.284, 15.513], [7.307, 8.215, 17.652], [2.829, 6.404, 18.326], [5.633, 6.14, 14.882], [3.219, 5.545, 16.778], [9.614, 8.015, 18.831], [4.939, 8.242, 16.873], [9.588, 1.083, 15.527], [1.782, 4.075, 12.338], [4.626, 10.589, 15.666], [1.855, 6.896, 14.202], [7.05, 7.048, 14.343], [0.379, 3.69, 14.797], [9.906, 9.084, 14.588], [2.945, 5.558, 14.028], [3.942, 6.219, 15.322], [4.483, 1.863, 15.826], [0.797, 8.252, 19.218]]}, "run_times": ["melt and quench of 2 cells with the learned potential PET-MAD, 64 runs (163 atoms): 2,420 to 5,878 s each on 4 vCPUs (AMD EPYC, Intel Xeon).", "r²SCAN relaxation, 127 runs (163 atoms): 106 to 1,000 s each on 16 vCPUs (AMD EPYC, Intel Xeon).", "HSE06 single point, 4 runs (163 atoms): 404 to 1,352 s each on 16 vCPUs (AMD EPYC, Intel Xeon)."]}